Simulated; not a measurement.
{"formula": "Cs2CeAsS3Cl2", "space_group": "Pnma", "property": "magnetic ground state among collinear orders", "method": {"name": "r²SCAN+rVV10", "program": "dft", "known_error": "On compounds of Ce, Yb and the actinides in our tests, it told rightly whether a magnet has a net moment or is an antiferromagnet in 29 of 41, and gave moments to 30 of 43 that have no magnetic order. Its competing phases and elements may have used any of our builds. Put on one zero, their energies agreed within 0.13 meV per atom in nine of ten, but about one magnetic run in fifty ended in another state."}, "notes": ["The moments are spins alone, and a site's is that within a sphere whose radius is about 0.4 of its atom's shortest bond.", "r²SCAN leaves the 4f electron of trivalent Ce at the Fermi level, which can make an insulator a metal. A partly filled 4f shell has several states in r²SCAN, and a calculation can end in one that is up to 0.1 eV per atom above the lowest.", "The moment on Ce is the spin alone, without the orbital moment, which opposes the spin and is usually larger."], "caution": "Some of these results are doubtful; see the notes after them.", "values": {"magnetic_order": "ferromagnetic", "kind_of_order_is_decided_in_this_method": false, "net_moment_μB_per_formula_unit": 1.0, "magnetisation_T": 0.043, "site_moments_μB": {"Ce": 0.99}, "list_of_orders": [{"order": "spins opposed in all of the Ce–Ce pairs at 4.10 Å, none at 6.58 Å and half at 8.82 Å", "energy_meV_per_magnetic_atom": -10.8}, {"order": "spins opposed in all of the Ce–Ce pairs at 4.10 Å, none at 6.58 Å and none at 8.82 Å", "energy_meV_per_magnetic_atom": -10.0}, {"order": "spins opposed in all of the Ce–Ce pairs at 4.10 Å, none at 6.58 Å and all at 8.82 Å", "energy_meV_per_magnetic_atom": -8.7}, {"order": "parallel spins", "energy_meV_per_magnetic_atom": 0}, {"order": "spins opposed in half of the Ce–Ce pairs at 4.10 Å, all at 6.58 Å and half at 8.82 Å", "energy_meV_per_magnetic_atom": 3.8}]}, "structure": {"cell": {"a": 17.655, "b": 6.579, "c": 9.362}, "sites": [["Cs", "4c", 0.0712, 0.25, 0.0415], ["Cs", "4c", 0.2797, 0.25, 0.3388], ["Ce", "4c", 0.4401, 0.25, 0.934], ["As", "4c", 0.1368, 0.25, 0.6282], ["S", "4c", 0.0914, 0.25, 0.4044], ["S", "8d", 0.062, 0.5049, 0.7007], ["Cl", "4c", 0.2787, 0.25, 0.9707], ["Cl", "4c", 0.3918, 0.25, 0.6411]], "relaxed_in": "r²SCAN+rVV10", "starting_structure": "a calculated one from the Materials Project"}, "ground_state": {"method": "r²SCAN+rVV10", "program": "dft", "energy_above_hull_meV_per_atom": 9}, "notes_on_the_results": {"notes": ["By their coarse meshes of k-points, the list's energies can be several meV off.", "The magnetic order is undecided, since the runs disagree on how the lowest states rank. One of them has opposed spins and no net moment, and the values are for another. The pairs that S bridges at over 140° are Ce–S–Ce at 6.58 Å (159°).", "This is the lowest state found from nine collinear starts. The list's distances and energies, per Ce, are from rougher runs with fewer k-points, on the structure relaxed from parallel spins. With the two compared states relaxed and with the full k-points, the best other state (spins opposed in half of the pairs at 4.10 Å, none at 6.58 Å and half at 8.82 Å) lies 15.6 meV per Ce higher. The list leaves out further states, from +0.1 up.", "The rougher runs and the final ones disagree by far more than their k-points explain, so they probably reached different fillings of the orbitals. So the differences from parallel spins in the list aren't couplings of the spins, and the order is in doubt.", "Beside the open 4f shell of trivalent Ce, the gap in r²SCAN+rVV10 usually opens at the 4f levels, and one of this size was typically a third of HSE06's in our tests."]}}